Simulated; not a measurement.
{"formula": "Sc3Zn3Ga2", "space_group": "Cmcm", "property": "Bader charges", "method": {"name": "r²SCAN, with Bader's analysis of the density", "program": "our DFT code", "known_error": "In our tests on over 100 crystals, our DFT code's and VASP's mean charges of an element differed by 0.01 e in the median, and by about 0.3 e at most, in perchlorates, where our DFT code's match a calculation with all the electrons."}, "notes": ["Sites are numbered by element in the order of the structure's list, and are given only where an element's atoms differ by 0.05 e or more.", "A Bader charge is not an oxidation state: in a salt it's usually smaller, and in an alloy it also counts how the atoms share the space.", "Our own script averages the atoms' charges, and gives any maximum of the density on a bond between two like atoms of a non-metal or metalloid to those atoms.", "Electrons between the atoms, as in an electride, count as an atom's unless the density has a maximum there."], "structure": {"cell": {"a": 4.158, "b": 10.018, "c": 13.801}, "sites": [["Sc", "4c", 0, 0.1412, 0.25], ["Sc", "8f", 0, 0.4139, 0.1114], ["Zn", "4c", 0, 0.8588, 0.25], ["Zn", "8f", 0, 0.1143, 0.036], ["Ga", "8f", 0, 0.2951, 0.6068]], "relaxed_in": "r²SCAN", "starting_structure": "a calculated one from the Alexandria database"}, "values": {"mean_charges_e": {"Sc": 1.51, "Zn": -0.84, "Ga": -1.0}, "charges_of_unlike_sites_e": {"Zn1": -1.35, "Zn2": -0.59}, "mean_basin_volumes_Å3": {"Sc": 12.5, "Zn": 20.7, "Ga": 22.1}}, "ground_state": {"method": "r²SCAN", "program": "our DFT code", "energy_above_hull_meV_per_atom": 65, "magnetic_order": "none"}, "run_times": {"this_property": ["Our DFT code, r²SCAN single point with Bader charges (16 atoms, 300 k-points): 27 s on 16 vCPUs (Intel Xeon)."]}}